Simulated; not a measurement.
{"formula": "La2GeI2", "space_group": "P-3m1", "property": "Seebeck coefficient against doping and temperature", "of": {"carriers": "electrons"}, "method": {"name": "Boltzmann equation at a constant relaxation time, on r²SCAN's bands with spin–orbit coupling and without rVV10", "program": "The DFT code and BoltzTraP2 26.3.1", "known_error": "In our tests on 18 doped crystals with gaps under 1 eV in r²SCAN, it missed 76 measured coefficients by 24 μV/K in the median, and nine in ten by under 100. Our checks add no k-points between the lines that a note describes, so a value can occasionally be off by several times what they show, above all where many bands cross near an edge, as in a supercell."}, "notes": ["The undoped values hang on the gap, and the coefficient above all on the assumption that electrons and holes have the same relaxation time. At 300 K they hold only for a perfect crystal, since a real one's defects can outnumber so few carriers.", "Each mass is that of one parabolic band with as many electrons and the same conductivity or Seebeck coefficient. Those are of the electrons alone, and count the undoped crystal's own among them.", "The values without an axis are for grains of all orientations side by side.", "While one sign of carrier conducts, the coefficient depends on how the relaxation time changes with energy, and not on its length. The second set of values has scattering in proportion to the density of states, which in doped crystals missed measurements by more, nearly always falling short, and sometimes had the wrong sign.", "The highest power factor is sought among the dopings of 10¹⁷ to 10²¹ per cm³ that give the coefficient the carriers' own sign, and leave the Fermi level within 0.5 eV of the gap.", "Doping only moves the Fermi level in the static crystal's bands, which is crude at 10²¹ per cm³. Phonon drag and polarons are left out, and whether the crystal can be so doped or so heated isn't calculated."], "caution": "Some of these results are doubtful; see the notes after them.", "values": {"net_doping_per_cm3": [1e+18, 1e+19, 1e+20, 1e+21], "seebeck_coefficient_microvolt_per_K": {"300 K": [-521, -325, -149, -36], "600 K": [-353, -404, -228, -70], "900 K": [-220, -261, -264, -99]}, "seebeck_coefficient_with_scattering_by_density_of_states_microvolt_per_K": {"300 K": [-464, -268, -97, -28], "600 K": [-442, -358, -177, -55], "900 K": [-321, -317, -226, -79]}, "seebeck_coefficient_by_axis_microvolt_per_K": {"a": {"300 K": [-524, -328, -152, -37], "600 K": [-344, -408, -232, -72], "900 K": [-214, -258, -267, -101]}, "c": {"300 K": [-500, -303, -120, -6], "600 K": [-466, -369, -179, -21], "900 K": [-325, -316, -213, -42]}}, "conductivity_over_relaxation_time_1e18_per_ohm_m_s": {"300 K": [0.067, 0.67, 6.3, 47], "600 K": [0.17, 0.61, 5.7, 46], "900 K": [1.3, 1.5, 5.4, 44]}, "conductivity_over_relaxation_time_by_axis_1e18_per_ohm_m_s": {"a": {"300 K": [0.089, 0.89, 8.5, 68], "600 K": [0.24, 0.84, 7.8, 66], "900 K": [1.9, 2.2, 7.6, 64]}, "c": {"300 K": [0.023, 0.22, 1.9, 5.4], "600 K": [0.039, 0.16, 1.3, 5.1], "900 K": [0.22, 0.27, 1.0, 4.7]}}, "undoped_seebeck_coefficient_microvolt_per_K": {"300 K": -512, "600 K": -278, "900 K": -214}, "undoped_seebeck_coefficient_with_scattering_by_density_of_states_microvolt_per_K": {"300 K": -743, "600 K": -440, "900 K": -321}, "undoped_seebeck_coefficient_by_axis_microvolt_per_K": {"a": {"300 K": -477, "600 K": -264, "900 K": -208}, "c": {"300 K": -848, "600 K": -471, "900 K": -326}}, "undoped_conductivity_over_relaxation_time_1e18_per_ohm_m_s": {"300 K": 0.00036, "600 K": 0.14, "900 K": 1.3}, "undoped_conductivity_over_relaxation_time_by_axis_1e18_per_ohm_m_s": {"a": {"300 K": 0.00048, "600 K": 0.2, "900 K": 1.8}, "c": {"300 K": 0.0001, "600 K": 0.03, "900 K": 0.21}}, "undoped_carriers_of_each_sign_per_cm3": {"300 K": 4100000000000000.0, "600 K": 1.9e+18, "900 K": 1.9e+19}, "fermi_level_above_the_conduction_band_bottom_eV": {"300 K": [-0.09, -0.03, 0.05, 0.24], "600 K": [-0.2, -0.12, 0.01, 0.23], "900 K": [-0.18, -0.16, -0.05, 0.22]}, "conductivity_mass_in_electron_masses": {"300 K": [0.42, 0.42, 0.45, 0.6], "600 K": [0.48, 0.48, 0.5, 0.62], "900 K": [0.53, 0.53, 0.54, 0.64]}, "seebeck_mass_in_electron_masses": {"300 K": [1.2, 1.2, 1.3, 1.2], "600 K": [1.3, 1.3, 1.3, 1.2], "900 K": [1.3, 1.3, 1.3, 1.2]}, "highest_power_factor_over_relaxation_time_1e10_W_per_m_K2_s": {"300 K": 14, "600 K": 34, "900 K": 52}, "doping_at_that_power_factor_per_cm3": {"300 K": 1e+20, "600 K": 3e+20, "900 K": 4e+20}, "seebeck_coefficient_at_that_power_factor_microvolt_per_K": {"300 K": -128, "600 K": -154, "900 K": -161}, "gap_of_these_bands_eV": 0.49}, "structure": {"cell": {"a": 4.471, "c": 10.877}, "sites": [["La", "2d", "1/3", "2/3", 0.1544], ["Ge", "1a", 0, 0, 0], ["I", "2d", "1/3", "2/3", 0.6564]], "relaxed_in": "r²SCAN+rVV10", "starting_structure": "a measured one from the Crystallography Open Database"}, "ground_state": {"method": "r²SCAN+rVV10", "program": "dft", "energy_above_hull_meV_per_atom": 0, "magnetic_order": "none"}, "notes_on_the_results": {"notes": ["The undoped crystal's own electrons and holes change the coefficient by 10 μV/K or more up to 10¹⁹ per cm³ at 600 K and up to 10²⁰ at 900 K, and the second set's often at heavier doping and lower temperature too. Those values hang on the gap, and on giving electrons and holes the same relaxation time. r²SCAN usually makes a gap too narrow. HSE06 gives these bands a gap of 0.55 eV.", "The bands have a gap of 0.49 eV, against a gap of 0.57 eV without spin–orbit coupling. r²SCAN puts empty f bands too low and filled ones too high, so these results would be unreliable if the narrow f bands of La lay near a band edge, which this calculation doesn't tell.", "Within 0.3 eV of their bottom, the conduction bands have minima at M (3 valleys). Valleys with a barrier of under 15 meV between them count as one. Where two bands cross, the interpolation can make the crossing look like a valley.", "The sums count the calculated bands' states within 1.2 eV of the band edges, with BoltzTraP2's limit on the Fermi function's argument (fd._FD_XMAX) set to 60. For the second set, our script finds the mean squared velocity at each energy in bins of 0.005 meV, on up to eight randomly shifted k-meshes.", "BoltzTraP2 interpolated the bands from 409 k-points that symmetry leaves distinct, and misses further points near the edges by about 1 meV. The crystal's lattice planes lie up to 10.9 Å apart, so each k-point near a band edge was put on a line of 12 across the zone, at right angles to those planes. As a check, the sums were repeated with lines of half as many, and with a Fourier series that is smoother from one line to the next, each time with other random shifts. That changes the given tables of Seebeck coefficients and conductivities by 1% or less, with a coefficient's size taken as at least 86 μV/K and at most 500.", "The remaining notes are on the crystal's structure and ground state.", "At its size, the gap in r²SCAN+rVV10 is typically 20 to 40% too narrow, by our tests, and can be under half the real one."]}, "run_times": {"this_property": ["r²SCAN single point, 2 runs (5 atoms): 5 s (75 k-points) and 8 s (243 k-points) on 4 vCPUs (AMD EPYC).", "r²SCAN single point with band energies, 2 runs (5 atoms, 144 k-points): 8 s (bands at 13 k-points) and 12 s (bands at 70 k-points) on 4 vCPUs (AMD EPYC).", "r²SCAN+SOC single point with band energies, 3 runs (5 atoms, 144 k-points): from 8 s (bands at 31 k-points) to 17 s (bands at 108 k-points) on 16 vCPUs (AMD EPYC), summing to 37 s.", "r²SCAN+SOC single point with band energies (5 atoms, 144 k-points, bands at 183 k-points): 87 s on 4 vCPUs (Intel Xeon).", "BoltzTraP2, band interpolation and Boltzmann transport, 3 runs (5 atoms, 4 bands): from 6 s to 6 s (both of those: 409 irreducible k-points) on 4 vCPUs (Intel Xeon), summing to 18 s.", "BoltzTraP2, band interpolation and search for valleys (5 atoms, 4 bands, 232 irreducible k-points): 2 s on 4 vCPUs (Intel Xeon).", "Together these used 19 vCPU-minutes."]}}